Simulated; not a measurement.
{"formula": "ICl", "space_group": "P2_1/c", "property": "electric field gradients and quadrupole couplings", "method": {"name": "r²SCAN+rVV10", "program": "dft", "known_error": "In our tests on 74 crystals, 83 quadrupole couplings of various elements lay typically 10% from the measured ones, and within 25% four times in five, though small ones can be far off."}, "notes": ["The gradients are for atoms at rest. Vzz is the tensor's principal value of largest size. A coupling is the size of eQVzz/h, for the isotope's tabulated quadrupole moment Q (Stone, IAEA, INDC(NDS)-0833, 2021). A site's number counts its element's sites in the structure's order.", "Spin–orbit coupling is left out, which can move the gradients at and beside I. In our tests it moved some heavy elements' by next to nothing, and Bi's in Bi₂Se₃ by over half.", "The remaining notes are on the crystal's structure and ground state.", "The gap of a halide in r²SCAN+rVV10 is typically 25 to 35% too narrow, by our tests."], "caution": "Some of these results are doubtful; see the notes after them.", "structure": {"cell": {"a": 8.884, "b": 8.109, "c": 7.385, "beta": 91.13}, "sites": [["I", "4e", 0.0254, 0.1176, 0.2571], ["I", "4e", 0.3116, 0.0218, 0.1151], ["Cl", "4e", 0.2347, 0.6942, 0.1214], ["Cl", "4e", 0.4015, 0.1979, 0.5963]], "relaxed_in": "r²SCAN+rVV10", "starting_structure": "a calculated one from the Materials Project"}, "values": {"sites": {"I1": {"Vzz_1e21_V_per_m2": 170, "asymmetry": 0.08, "isotope": "127I", "quadrupole_coupling_size_MHz": 2824, "highest_NQR_line_MHz": 846}, "I2": {"Vzz_1e21_V_per_m2": 136, "asymmetry": 0.84, "isotope": "127I", "quadrupole_coupling_size_MHz": 2262, "highest_NQR_line_MHz": 614}, "Cl1": {"Vzz_1e21_V_per_m2": 19.6, "asymmetry": 0.92, "Vzz_axis": "at 17° to its shortest bond (to I)", "isotope": "35Cl", "quadrupole_coupling_size_MHz": 38.7, "highest_NQR_line_MHz": 21.9}, "Cl2": {"Vzz_1e21_V_per_m2": 33.0, "asymmetry": 0.09, "Vzz_axis": "towards a neighbouring I", "isotope": "35Cl", "quadrupole_coupling_size_MHz": 65.2, "highest_NQR_line_MHz": 32.6}}}, "ground_state": {"method": "r²SCAN+rVV10", "program": "dft", "energy_above_hull_meV_per_atom": 0, "magnetic_order": "none"}, "notes_on_the_results": {"notes": ["By Löwdin's projections, Cl1's p orbital along the axis of Vzz holds 1.54 electrons, and the two across it 1.89 each on average; Cl2's p orbital along the axis of Vzz holds 1.40 electrons, and the two across it 1.97 each on average. These counts move charge from anions to cations, so they compare only between sites with like neighbours, and to about 0.03 electron. In our tests such counts followed large changes of a gradient, but not always those of about 10%.", "Where the asymmetry is near 1, Vzz's sign and axis say little."]}, "run_times": {"this_property": ["r²SCAN+rVV10 single point with electric field gradients (16 atoms, 72 k-points): 15 s on 16 vCPUs (AMD EPYC).", "r²SCAN+rVV10 single point (16 atoms, 72 k-points): 19 s on 16 vCPUs (AMD EPYC).", "Together these used 9.1 vCPU-minutes."]}}